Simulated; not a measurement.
{"formula": "NiGe", "space_group": "C2/m", "property": "Bader charges", "method": {"name": "r²SCAN, with Bader's analysis of the density", "program": "our DFT code", "known_error": "In our tests on over 100 crystals, our DFT code's and VASP's mean charges of an element differed by 0.01 e in the median, and by about 0.3 e at most, in perchlorates, where our DFT code's match a calculation with all the electrons."}, "notes": ["Sites are numbered by element in the order of the structure's list, and are given only where an element's atoms differ by 0.05 e or more.", "A Bader charge is not an oxidation state: in a salt it's usually smaller, and in an alloy it also counts how the atoms share the space.", "Our own script averages the atoms' charges, and gives any maximum of the density on a bond between two like atoms of a non-metal or metalloid to those atoms.", "Electrons between the atoms, as in an electride, count as an atom's unless the density has a maximum there."], "structure": {"cell": {"a": 11.691, "b": 3.776, "c": 4.902, "beta": 101.3}, "sites": [["Ni", "2a", 0, 0, 0], ["Ni", "2c", 0, 0, 0.5], ["Ni", "4i", 0.2048, 0, 0.3291], ["Ge", "4i", 0.1859, 0, 0.825], ["Ge", "4i", 0.4293, 0, 0.71]], "relaxed_in": "r²SCAN", "starting_structure": "a calculated one from the Alexandria database"}, "values": {"mean_charges_e": {"Ni": -0.17, "Ge": 0.17}, "charges_of_unlike_sites_e": {"Ni1": -0.14, "Ni2": -0.2, "Ni3": -0.16}, "mean_basin_volumes_Å3": {"Ni": 11.5, "Ge": 15.1}}, "ground_state": {"method": "r²SCAN", "program": "our DFT code", "energy_above_hull_meV_per_atom": 42, "magnetic_order": "none"}, "notes_on_the_results": {"notes": ["The remaining notes are on the crystal's structure and ground state.", "The crystal lies 42 meV per atom above another structure of this formula, a measured one (COD 9008935) in space group Pnma."]}, "run_times": {"this_property": ["Our DFT code, r²SCAN single point with Bader charges (8 atoms, 972 k-points): 23 s on 16 vCPUs (Intel Xeon)."]}}